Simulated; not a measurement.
{"series": "Wet etching of MoO₂(OH)–OMoO₂OH, with 6 further water molecules", "what_changes": "the etchant", "about": "These values are gathered from the members' own records, and the series may have further members that aren't given here. A pair of members is compared in the methods that have both. The methods disagree on it if two put it in opposite orders, each by more than any stated margin, and it's otherwise too close to tell if one is within that margin. Signs are counted likewise. A percentage is null where the mean size is within the margin. Agreement between methods doesn't show that they're right.", "quantities": [{"quantity": "the free-energy barrier at 25 °C, in kJ/mol, as the largest rise from the separate reactants, their complex or an intermediate", "methods_and_checks": ["Each cluster is a free molecule, whose name gives the bond that breaks after a dash, or as atoms 1 and 2 of its SMILES, and one step's rate isn't a film's etch rate. The functionals' values are def2-TZVPD single points by PySCF 2.15.1, in SMD water unless another continuum is named, on B3LYP-D4's structures, which a learned potential proposed, and with B3LYP-D4's vibrations. Any CCSD(T) is Psi4 1.11's DLPNO, with MP2's correction to the basis limit and ωB97M-V's solvation. The separate reactants are the cluster alone, and the etchant with its waters, each at 1 mol/L but for water, which is pure. Every method's barrier is along the path whose top is the lowest found by ωB97M-V, though it may start from a minimum beside that path, and every method's highest free energy is on that same path, which needn't be the lowest by the other methods. These calculations missed their check against measurements. ωB97M-V's barriers are 13 kJ/mol (17%) off on average for molecules in water, and order 49 of 53 clearly different pairs rightly, but its differences are about as far off as the measured ones are large. Against films' etch rates it's 27 kJ/mol (30%) off for Si, Ge and their compounds, and 44 (54%) too low for metals' oxides. It orders only 24 of 35 clear pairs of films rightly, and wrongly makes nitride faster than silica in dilute HF, and Ge slower than Si in H₂O₂.", "A metal starts with at most four neighbours here, fewer than it has in many solids, and so may react far more easily than its film. Its levels include its uptake of water, which is taken to be fast, so they aren't like for like with a nonmetal's. It can take up only the case's own few waters, which it shares with any second metal, so it may still have too few.", {"for": ["OH⁻", "H₃O⁺ (hydrolysis)"], "about": "Water's own path also runs in such a bath, so a barrier above water's doesn't mean that this etchant slows the step."}], "members": [{"member": "water", "note": "Hydrolysis.", "ωB97M-V": 48.8, "PBE0-D3(BJ)": 58.9, "r²SCAN-D4": 51.4, "LC-ωPBE-D3(BJ)": 53.9, "ωB97M-V in C-PCM": 31.7}, {"member": "OH⁻", "note": "Hydrolysis.", "ωB97M-V": 41.3, "PBE0-D3(BJ)": 21.9, "r²SCAN-D4": 27.7, "LC-ωPBE-D3(BJ)": 36.3, "ωB97M-V in C-PCM": 52.2}, {"member": "H₃O⁺ (hydrolysis)", "note": "Hydrolysis.", "ωB97M-V": 38.2, "PBE0-D3(BJ)": 54.2, "r²SCAN-D4": 34.5, "LC-ωPBE-D3(BJ)": 38.6, "ωB97M-V in C-PCM": 47.1}, {"member": "HF", "note": "Binding first.", "ωB97M-V": 51.0, "PBE0-D3(BJ)": 35.5, "r²SCAN-D4": 38.8, "LC-ωPBE-D3(BJ)": 48.9, "ωB97M-V in C-PCM": 62.8}, {"member": "F⁻", "note": "Binding first. Its record lists a doubt.", "ωB97M-V": 43.0, "PBE0-D3(BJ)": 30.4, "r²SCAN-D4": 30.7, "LC-ωPBE-D3(BJ)": 37.5, "ωB97M-V in C-PCM": 58.3}, {"member": "HF₂⁻", "note": "Binding first.", "ωB97M-V": 29.6, "PBE0-D3(BJ)": 30.6, "r²SCAN-D4": 36.4, "LC-ωPBE-D3(BJ)": 29.1, "ωB97M-V in C-PCM": 34.1}, {"member": "H₃PO₄", "note": "Binding first.", "ωB97M-V": 30.4, "PBE0-D3(BJ)": 36.8, "LC-ωPBE-D3(BJ)": 21.6}]}, {"quantity": "the path's highest free energy above the separate reactants at 25 °C, in kJ/mol", "methods_and_checks": ["Each cluster is a free molecule, whose name gives the bond that breaks after a dash, or as atoms 1 and 2 of its SMILES, and one step's rate isn't a film's etch rate. The functionals' values are def2-TZVPD single points by PySCF 2.15.1, in SMD water unless another continuum is named, on B3LYP-D4's structures, which a learned potential proposed, and with B3LYP-D4's vibrations. Any CCSD(T) is Psi4 1.11's DLPNO, with MP2's correction to the basis limit and ωB97M-V's solvation. The separate reactants are the cluster alone, and the etchant with its waters, each at 1 mol/L but for water, which is pure. Every method's barrier is along the path whose top is the lowest found by ωB97M-V, though it may start from a minimum beside that path, and every method's highest free energy is on that same path, which needn't be the lowest by the other methods. These calculations missed their check against measurements. ωB97M-V's barriers are 13 kJ/mol (17%) off on average for molecules in water, and order 49 of 53 clearly different pairs rightly, but its differences are about as far off as the measured ones are large. Against films' etch rates it's 27 kJ/mol (30%) off for Si, Ge and their compounds, and 44 (54%) too low for metals' oxides. It orders only 24 of 35 clear pairs of films rightly, and wrongly makes nitride faster than silica in dilute HF, and Ge slower than Si in H₂O₂.", "A metal starts with at most four neighbours here, fewer than it has in many solids, and so may react far more easily than its film. Its levels include its uptake of water, which is taken to be fast, so they aren't like for like with a nonmetal's. It can take up only the case's own few waters, which it shares with any second metal, so it may still have too few.", {"for": ["OH⁻", "H₃O⁺ (hydrolysis)"], "about": "Water's own path also runs in such a bath, so a barrier above water's doesn't mean that this etchant slows the step."}], "members": [{"member": "water", "ωB97M-V": 22.9, "PBE0-D3(BJ)": 37.3, "r²SCAN-D4": 15.3, "LC-ωPBE-D3(BJ)": 26.7, "ωB97M-V in C-PCM": -5.7}, {"member": "OH⁻", "ωB97M-V": -51.8, "PBE0-D3(BJ)": -69.3, "r²SCAN-D4": -76.0, "LC-ωPBE-D3(BJ)": -50.9, "ωB97M-V in C-PCM": -77.1}, {"member": "H₃O⁺ (hydrolysis)", "ωB97M-V": 32.9, "PBE0-D3(BJ)": 54.2, "r²SCAN-D4": 29.5, "LC-ωPBE-D3(BJ)": 38.6, "ωB97M-V in C-PCM": 11.4}, {"member": "HF", "ωB97M-V": 22.5, "PBE0-D3(BJ)": 31.8, "r²SCAN-D4": 6.6, "LC-ωPBE-D3(BJ)": 27.2, "ωB97M-V in C-PCM": -0.7}, {"member": "F⁻", "ωB97M-V": 1.6, "PBE0-D3(BJ)": -16.9, "r²SCAN-D4": -25.8, "LC-ωPBE-D3(BJ)": 2.0, "ωB97M-V in C-PCM": -29.4}, {"member": "HF₂⁻", "ωB97M-V": -3.7, "PBE0-D3(BJ)": 1.1, "r²SCAN-D4": -16.3, "LC-ωPBE-D3(BJ)": -7.0, "ωB97M-V in C-PCM": -32.6}, {"member": "H₃PO₄", "ωB97M-V": 14.8, "PBE0-D3(BJ)": 17.1, "LC-ωPBE-D3(BJ)": 8.6, "ωB97M-V in C-PCM": 19.9}]}, {"quantity": "the free energy of the whole reaction with the neutral reagent, between separate molecules with no explicit water at 25 °C, in kJ/mol", "methods_and_checks": ["Each cluster is a free molecule, whose name gives the bond that breaks after a dash, or as atoms 1 and 2 of its SMILES, and one step's rate isn't a film's etch rate. The functionals' values are def2-TZVPD single points by PySCF 2.15.1, in SMD water unless another continuum is named, on B3LYP-D4's structures, which a learned potential proposed, and with B3LYP-D4's vibrations. Any CCSD(T) is Psi4 1.11's DLPNO, with MP2's correction to the basis limit and ωB97M-V's solvation. The separate reactants are the cluster alone, and the etchant with its waters, each at 1 mol/L but for water, which is pure.", "Against eight measured equilibria, ωB97M-V's net reactions are 28 kJ/mol (109%) too favourable for the four in which HF replaces a borate's OH, and 6 (47%) off on average for the rest.", {"for": ["HF"], "about": "Against the NBS tables (Wagman et al., J. Phys. Chem. Ref. Data 11, Suppl. 2, 1982), ωB97M-V in SMD hydrates a lone HF 14 kJ/mol (43%) too weakly, and a water 4 kJ/mol (16%) too strongly, which by itself makes the side with HF too high."}], "members": [{"member": "water", "ωB97M-V": 1.7, "PBE0-D3(BJ)": 5.8, "r²SCAN-D4": 2.4, "LC-ωPBE-D3(BJ)": 6.6, "CCSD(T)": 15.6, "ωB97M-V in C-PCM": -2.0}, {"member": "HF", "ωB97M-V": -15.1, "PBE0-D3(BJ)": -8.4, "r²SCAN-D4": -15.9, "LC-ωPBE-D3(BJ)": -12.6, "CCSD(T)": 0.5, "ωB97M-V in C-PCM": -13.3}, {"member": "H₃PO₄", "ωB97M-V": 11.1, "PBE0-D3(BJ)": 13.2, "r²SCAN-D4": 13.8, "LC-ωPBE-D3(BJ)": 11.1, "CCSD(T)": 18.6, "ωB97M-V in C-PCM": 16.7}], "agreement": {"margin": 4.0, "all methods": {"on_each_member's_sign": {"agree": 1, "disagree": 0, "too_close_to_tell": 2}, "on_each_pair's_order": {"agree": 2, "disagree": 0, "too_close_to_tell": 1}}, "PBE0-D3(BJ) against ωB97M-V": {"on_each_member's_sign": {"agree": 2, "disagree": 0, "too_close_to_tell": 1}, "on_each_pair's_order": {"agree": 3, "disagree": 0}, "mean_difference": 4.3, "mean_absolute_difference_as_percent_of_the_mean_size": 46.2, "mean_absolute_difference_in_changes_between_members_as_percent_of_their_mean_size": 17.6}, "r²SCAN-D4 against ωB97M-V": {"on_each_member's_sign": {"agree": 2, "disagree": 0, "too_close_to_tell": 1}, "on_each_pair's_order": {"agree": 3, "disagree": 0}, "mean_difference": 0.867, "mean_absolute_difference_as_percent_of_the_mean_size": 15.1, "mean_absolute_difference_in_changes_between_members_as_percent_of_their_mean_size": 13.4}, "LC-ωPBE-D3(BJ) against ωB97M-V": {"on_each_member's_sign": {"agree": 2, "disagree": 0, "too_close_to_tell": 1}, "on_each_pair's_order": {"agree": 3, "disagree": 0}, "mean_difference": 2.47, "mean_absolute_difference_as_percent_of_the_mean_size": 26.5, "mean_absolute_difference_in_changes_between_members_as_percent_of_their_mean_size": 18.7}, "CCSD(T) against ωB97M-V": {"on_each_member's_sign": {"agree": 1, "disagree": 0, "too_close_to_tell": 2}, "on_each_pair's_order": {"agree": 2, "disagree": 0, "too_close_to_tell": 1}, "mean_difference": 12.3, "mean_absolute_difference_as_percent_of_the_mean_size": 132.6, "mean_absolute_difference_in_changes_between_members_as_percent_of_their_mean_size": 30.9}, "ωB97M-V in C-PCM against ωB97M-V": {"on_each_member's_sign": {"agree": 2, "disagree": 0, "too_close_to_tell": 1}, "on_each_pair's_order": {"agree": 3, "disagree": 0}, "mean_difference": 1.23, "mean_absolute_difference_as_percent_of_the_mean_size": 39.8, "mean_absolute_difference_in_changes_between_members_as_percent_of_their_mean_size": 35.5}}}]}